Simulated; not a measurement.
{"formula": "NaPrO2", "space_group": "I4_1/amd", "property": "point defect", "of": {"defect": "Mg on Pr's site"}, "method": {"name": "HSE06 supercell at one k-point, with the atoms held where r²SCAN left them after a search in PBEsol, and corrected for its size", "program": "VASP 6.6.1, with our DFT code for the band gap and the permittivities, and pydefect 0.10.1 for the correction", "known_error": "Only two deep acceptors' levels were checked, which were 0.06 and 0.13 eV deeper than measured; it binds localised holes less deeply than our study in r²SCAN, by up to 2 eV in the widest gaps."}, "notes": ["Charges from +3 to −1 were calculated, in a supercell of 64 atoms whose images lie 9.6 Å apart. There, at one mean-value k-point, away from Γ, VASP relaxed 19 defect structures with PBEsol, and then, with r²SCAN, the best at each charge that the defect held. A relaxation stops, often at its first step in the second functional, once it is predicted to gain under 4 meV more in the first or 8 meV in the second, and that gain is counted. One that runs out of steps may have up to 50 meV left. The size correction (after Kumagai and Oba) uses a static permittivity of 14 to 27 by axis.", "A real Pr ion may take a hole itself, and turn tetravalent, so a state or level that has holes on other atoms may not be real.", "This Mg has no valence electron left to give once the defect's charge is −1, so at +1 the further holes are on the host's atoms. Only the nearest neighbours are listed, so longer bonds may be left out.", "The remaining notes are on the crystal's structure and ground state.", "Pr is calculated as trivalent, with its 4f electrons held in the core, so their moment and levels are left out. Its PAW file is pslibrary's, regenerated with an added f projector that was set by agreement with VASP.", "Pr's filled 4f level can really lie above the anions' bands, and narrow the gap greatly.", "The gap in r²SCAN is usually too narrow, unless a real 4f level lies inside it."], "caution": "Some of these results are doubtful; see the notes after them.", "values": {"host_band_gap_eV": 4.74, "stable_charges": [2, 1, -1], "transition_levels": [{"charges": "+2/+1", "above_valence_band_eV": 0.37, "below_conduction_band_eV": 4.37}, {"charges": "+1/-1", "above_valence_band_eV": 1.04, "below_conduction_band_eV": 3.7}]}, "structure": {"origin_choice": 2, "cell": {"a": 4.784, "c": 11.135}, "sites": [["Na", "4a", 0, 0.75, 0.125], ["Pr", "4b", 0, 0.25, 0.375], ["O", "8e", 0, 0.25, 0.156]], "relaxed_in": "r²SCAN", "starting_structure": "a calculated one from the Materials Project"}, "ground_state": {"method": "r²SCAN", "program": "our DFT code", "energy_above_hull_meV_per_atom": 0, "magnetic_order_without_4f_moments": "none"}, "notes_on_the_results": {"notes": ["VASP then ran HSE06 on five of the defect's structures and on the perfect cell, with the atoms held. Those are the states that were stable in r²SCAN or might become so, and the hybrid hasn't tested any other charge. The valence-band top is the perfect cell's highest level, moved by r²SCAN's step from its k-point to the true top, and the gap of 4.7 eV is HSE06's by our DFT code. The 4f electrons of Pr are held in the core, so any band edge, level or trapping that they would bring is left out.", "As the Fermi level rises through the gap, the defect's charge goes from +2 to +1, then −1. (+2/+1) lies 0.37 eV above the valence-band top and 4.37 eV below the conduction-band bottom. (+1/−1) lies 1.04 eV above the valence-band top and 3.70 eV below the conduction-band bottom. It takes more than one electron at once (negative U), and there the charge 0 lies 0.26 eV higher.", "Counting from the valence-band top, the study from r²SCAN's energies, in the same gap, has (+2/0) unsettled at 0.43 eV; (0/−1) at 1.18 eV. That study's energy at a charge of 0 isn't plain r²SCAN's, whose self-interaction tends to spread a carrier. The trapped hole's energy is taken from its orbital, as calculated in the same structure without that carrier.", "At a charge of −1, it has 6 O at 2.14 to 2.60 Å, where Pr had 6 O at 2.42 Å. At a charge of +1, it has 4 O at 1.99 to 2.08 Å, where Pr had 6 O at 2.42 Å (of which 2 O are now 2.75 Å away), and lies 0.5 Å off the site, and one O atom has moved 1.6 Å off its site, and two O have formed a bond of 1.52 Å. At a charge of +2, with one unpaired electron and 63% of the atoms' spin on one O, it has 4 O at 1.97 to 2.04 Å, where Pr had 6 O at 2.42 Å (of which 2 O are now 2.72 to 2.81 Å away), and lies 0.6 Å off the site, and one O atom has moved 1.7 Å off its site, and two O have formed a bond of 1.48 Å.", "With self-interaction taken out, the study in r²SCAN traps a hole 1.18 eV from the valence-band top, at a charge of 0. Methods can differ by half an eV or more on such a carrier, even on one structure.", "HSE06 often makes so wide a gap too narrow, by a few tenths of an eV or, in the widest, by over 2 eV, so levels may lie further from one edge or both than is given, and one just inside the true gap may be missed.", "The remaining notes are on the crystal's structure and ground state.", "Learned potentials relaxed some other structures of this formula and put them higher, and DFT didn't calculate them, so one may still be lower."]}, "run_times": {"this_property": ["Our DFT code, r²SCAN single point (8 atoms, 75 k-points): 6 s on 4 vCPUs (Intel Xeon).", "Our DFT code, HSE06 single point with band energies (8 atoms, 75 k-points, bands at 2 k-points): 24 s on 16 vCPUs (AMD EPYC).", "Our DFT code, r²SCAN single point with band energies (8 atoms, 147 k-points, bands at 4 k-points): 8 s on 4 vCPUs (Intel Xeon).", "Our DFT code, r²SCAN DFPT Γ-point phonons, permittivity and Born charges with their ground state (8 atoms, 75 k-points, 144-point k-mesh for the field's response in a reduced basis, 384-point k-mesh for the sum of the electric susceptibility): 3.3 min on 4 vCPUs (AMD EPYC).", "pydefect, finite-size charge corrections, 35 runs: 2 to 5 s each on 4 vCPUs, summing to 95 s.", "Its runs, timed or not, include those on the perfect crystal, and the semilocal search for the defect's structures."]}}